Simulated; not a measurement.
{"formula": "V2O5", "space_group": "Pmmn", "property": "point defect", "of": {"defect": "interstitial H"}, "method": {"name": "HSE06 supercell at one k-point, with the atoms relaxed from where r²SCAN+rVV10 left them after a search in PBEsol, and corrected for its size, with r²SCAN+rVV10's changes of energy in a larger supercell of 224 atoms", "program": "VASP 6.6.1, with our DFT code for the band gap and the permittivities, and pydefect 0.10.1 for the correction", "known_error": "This sort of defect wasn't checked systematically, but donors' levels deeper than 0.1 eV were 0.3 eV from measured ones on average, and anion vacancies' 0.5 eV; those tests had no larger supercell and no relaxation in the hybrid."}, "notes": ["Charges from +1 to −1 were calculated, in a supercell of 112 atoms whose images lie 11.0 Å apart. There, at one mean-value k-point, away from Γ, VASP relaxed 14 defect structures with PBEsol, and then, with r²SCAN+rVV10, the best at each charge that the defect held. A relaxation stops, often at its first step in the second functional, once it is predicted to gain under 4 meV more in the first or 8 meV in the second, and that gain is counted. One that runs out of steps may have up to 50 meV left. The size correction (after Kumagai and Oba) uses a static permittivity of 5 to 27 by axis.", "Only its likeliest places were calculated, so a lower one may have been missed. Only the nearest neighbours are listed, so longer bonds may be left out.", "In such a compound of V, HSE06's gap may be too wide as well as too narrow, and the levels' depths err with it.", "The remaining notes are on the crystal's structure and ground state.", "A real form can lie above another if it is made at high pressure or temperature. DFT can also misrank two forms, as r²SCAN puts rutile above anatase, and hcp Co above bcc.", "In our tests on thirteen oxides of pentavalent V, the gap in r²SCAN was from 13% narrower than the measured one to 30% wider, and more often wider."], "caution": "The crystal's structure or ground state is in some doubt; see the notes after the results.", "values": {"host_band_gap_eV": 3.37, "stable_charges": [1, 0], "transition_levels": [{"charges": "+1/0", "above_valence_band_eV": 2.39, "below_conduction_band_eV": 0.98}], "capture_of_a_carrier": {"charge_before": 0, "captures": "hole", "zero_phonon_line_eV": 2.39, "relaxation_energy_eV": 0.89, "mean_phonon_energy_meV": 88, "huang_rhys_factor": 10.1, "classical_barrier_to_nonradiative_capture_eV": 0.63, "emission_peak_if_radiative_eV": 1.5, "emission_width_at_300_K_eV": 0.68}}, "structure": {"origin_choice": 2, "cell": {"a": 3.535, "b": 11.564, "c": 4.222}, "sites": [["V", "4e", 0.25, 0.1018, 0.1118], ["O", "2a", 0.25, 0.25, 1.0064], ["O", "4e", 0.25, 0.1032, 0.4852], ["O", "4e", 0.25, 0.5687, 0.9962]], "relaxed_in": "r²SCAN+rVV10", "starting_structure": "a calculated one from the Materials Project"}, "ground_state": {"method": "r²SCAN+rVV10", "program": "our DFT code", "energy_above_hull_meV_per_atom": 13, "magnetic_order": "none"}, "notes_on_the_results": {"notes": ["VASP then relaxed the perfect cell and four of the defect's structures in HSE06, on the same lattice but without dispersion forces. The perfect cell's atoms moved by up to 0.03 Å, which gained 0.61 eV, and the defect's structures were given the same moves beforehand. The valence-band top is the perfect cell's highest level, moved by r²SCAN's step from its k-point to the true top. The gap of 3.37 eV is HSE06's by our DFT code on r²SCAN's structure, plus the 0.11 eV by which relaxing widened it at the cell's k-point.", "With r²SCAN+rVV10, VASP also relaxed the states that are stable or nearly so in a larger supercell, of 224 atoms whose images lie 14.3 Å apart, and corrected them likewise. That changed their energies by 0.00 eV at +1 and −0.02 eV at 0. HSE06 wasn't run in that cell, and its energies at those charges are given the same changes.", "As the Fermi level rises through the gap, the defect's charge goes from +1 to 0. (+1/0) lies 2.39 eV above the valence-band top and 0.98 eV below the conduction-band bottom. No negative state was found to be stable in the gap.", "Counting from the valence-band top, the study from r²SCAN+rVV10's energies, in HSE06's gap of 3.26 eV on r²SCAN's structure, has (+1/0) at 2.44 eV.", "At a charge of +1, it has 1 O at 0.99 Å. At a charge of 0, with one unpaired electron and 81% of the atoms' spin on one V, it has 1 O at 0.98 Å.", "The defect's own relaxation in HSE06 gained 0.01 eV at +1, 0.10 eV at 0 and 0.03 eV at −1.", "From H₂ gas at 1000 K and 1 bar, whatever else that would form, H⁺ costs −2.76 eV with the Fermi level at the valence-band top.", "At a charge of 0 the defect can capture a hole from the valence-band top, which frees 2.39 eV. The atoms then move, by 1.8 amu^½ Å in mass-weighted distance, and give 0.89 eV to phonons, so the emission peaks at 1.50 eV. Of that relaxation, 0.23 eV is the correction for the cell's size, mostly for the ions' polarisation beyond it. The motion and its forces are only those within the cell. By the forces that set off that motion, the phonons' mean energy is 88 meV, and so the Huang–Rhys factor is 10. That makes the band 0.66 eV wide at half its height in the cold, and 0.68 eV at 300 K. The two states' parabolas cross 0.63 eV up, which is the classical barrier to capture without light. Any error in HSE06's gap passes into these energies. Stiff modes rule the phonons' mean energy, so the Huang–Rhys factor is a lower bound. In our one test, HSE06 put the emission of C in GaN 0.6 eV too low.", "The remaining notes are on the crystal's structure and ground state.", "The crystal's relaxation moved far from the starting structure.", "The crystal lies 13 meV per atom above another structure of this formula, one from our own calculations in space group P4/n."]}, "run_times": {"this_property": ["Our DFT code, r²SCAN single point, 2 runs (14 atoms): 8 s (48 k-points) and 14 s (224 k-points) on 4 vCPUs (AMD EPYC).", "Our DFT code, r²SCAN single point with band energies (14 atoms, 48 k-points, bands at 97 k-points): 6 s on 16 vCPUs (AMD EPYC).", "Our DFT code, r²SCAN single point with band energies, 3 runs (14 atoms): from 8 s (48 k-points, bands at 8 k-points) to 13 s (120 k-points, bands at 4 k-points) on 4 vCPUs (AMD EPYC), summing to 31 s.", "Our DFT code, HSE06 single point with band energies (14 atoms, 64 k-points, bands at 3 k-points): 50 s on 16 vCPUs (AMD EPYC).", "Our DFT code, r²SCAN DFPT Γ-point phonons, permittivity and Born charges with their ground state (14 atoms, 100 k-points, further k-points of its own for the field's response): 26 s on 16 vCPUs (AMD EPYC).", "pydefect, finite-size charge corrections, 27 runs: 2 to 5 s each on 4 vCPUs, summing to 83 s.", "Its runs, timed or not, include those on the perfect crystal, and the semilocal search for the defect's structures."]}}